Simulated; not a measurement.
{"formula": "NaZnPO4", "space_group": "P2_1/c", "property": "point defect", "of": {"defect": "Na on Zn's site"}, "method": {"name": "DD-RSH-CAM supercell at one k-point, with the atoms held where r²SCAN left them after a search in PBEsol, and corrected for its size", "program": "VASP 6.6.1, with our DFT code for the band gap and the permittivities, and pydefect 0.10.1 for the correction"}, "notes": ["Charges from +3 to −1 were calculated, in a supercell of 112 atoms whose images lie 12.4 Å apart. There, at one mean-value k-point, away from Γ, VASP relaxed 15 defect structures with PBEsol, and then, with r²SCAN, the best at each charge that the defect held. A relaxation stops, often at its first step in the second functional, once it is predicted to gain under 4 meV more in the first or 8 meV in the second, and that gain is counted. One that runs out of steps may have up to 50 meV left. The size correction (after Kumagai and Oba) uses a static permittivity of 4.7 to 5.8 by axis.", "Only the nearest neighbours are listed, so longer bonds may be left out.", "In our tests on nine oxides of Zn, Cd or main-group metals, DD-RSH-CAM's gap was always wider than the measured one, by 0.7 eV on average. So this gap may be too wide, and levels may lie nearer one edge or both than is given.", "The remaining notes are on the crystal's structure and ground state.", "The gap in r²SCAN is typically 20 to 30% too narrow, by our tests."], "caution": "Some of these results are doubtful; see the notes after them.", "values": {"host_band_gap_eV": 9.01, "stable_charges": [0, -1], "further_charges_may_be_stable": true, "transition_levels": [{"charges": "0/-1", "above_valence_band_eV": 2.93, "below_conduction_band_eV": 6.08}]}, "structure": {"cell": {"a": 5.201, "b": 9.957, "c": 8.991, "beta": 124.95}, "sites": [["Na", "4e", 0.2007, 0.1164, 0.4841], ["Zn", "4e", 0.3019, 0.6699, 0.5068], ["P", "4e", 0.4202, 0.0983, 0.2195], ["O", "4e", 0.1126, 0.1265, 0.202], ["O", "4e", 0.3055, 0.6441, 0.087], ["O", "4e", 0.4164, 0.1745, 0.0701], ["O", "4e", 0.4724, 0.553, 0.714]], "relaxed_in": "r²SCAN", "starting_structure": "a calculated one from the Materials Project"}, "ground_state": {"method": "r²SCAN", "program": "our DFT code", "energy_above_hull_meV_per_atom": 0, "magnetic_order": "none"}, "notes_on_the_results": {"notes": ["VASP then ran DD-RSH-CAM on three of the defect's structures and on the perfect cell, with the atoms held. Those are the states that were stable in r²SCAN or might become so, and the hybrid hasn't tested any other charge. The valence-band top is the perfect cell's highest level, moved by r²SCAN's step from its k-point to the true top, and the gap of 9.0 eV is DD-RSH-CAM's by our DFT code. DD-RSH-CAM's share of exact exchange falls from 100% at short range to 42% at long range, which is the inverse of the crystal's electronic permittivity, and is half way between at 0.4 Å.", "As the Fermi level rises through the gap, the defect's charge goes from 0 to −1. (0/−1) lies 2.93 eV above the valence-band top and 6.08 eV below the conduction-band bottom. No positive state was found to be stable in the gap (but no starting structure put a second hole into the first one's distortion).", "Counting from the valence-band top, the study from r²SCAN's energies, in HSE06's gap of 5.9 eV, has (0/−1) at 1.93 eV. That puts (0/−1) 3.94 eV below HSE06's conduction-band bottom. That study's energy at a charge of 0 isn't plain r²SCAN's, whose self-interaction tends to spread a carrier. The trapped hole's energy is taken from its orbital, as calculated in the same structure without that carrier.", "At a charge of −1, it has 4 O at 2.14 to 2.24 Å, where Zn had 4 O at 1.93 to 1.98 Å. At a charge of 0, with one unpaired electron and 77% of the atoms' spin on one O, it has 4 O at 2.13 to 2.26 Å, where Zn had 4 O at 1.93 to 1.98 Å.", "At a charge of 0, DD-RSH-CAM leaves a force of 2.6 eV/Å, net of any in the perfect cell, on an atom, so that state might gain up to some tenths of an eV by relaxing. With self-interaction taken out, the study in r²SCAN traps a hole 1.93 eV from the valence-band top, at a charge of 0. Methods can differ by half an eV or more on such a carrier, even on one structure.", "Another form of this crystal is 1 meV per atom lower, so this one may be unstable to a distortion that this supercell can't hold."], "on_the_method": {"known_error": "This sort of defect wasn't checked systematically, but donors' levels deeper than 0.1 eV were 0.4 eV from measured ones on average, and anion vacancies' 0.2 eV."}}, "run_times": {"this_property": ["Our DFT code, r²SCAN DFPT permittivity and Born charges with their ground state (28 atoms, 24 k-points, further k-points of its own for the field's response): 23 s on 16 vCPUs (AMD EPYC).", "Our DFT code, RPA@r²SCAN dielectric matrix at one q-point with its ground state (28 atoms, 2 k-points, 1,592 empty bands, 150 eV screening cutoff): 53 s on 16 vCPUs (Intel Xeon).", "Our DFT code, DD-RSH-CAM single point (28 atoms, 12 k-points): 89 s on 16 vCPUs (Intel Xeon).", "Our DFT code, DD-RSH-CAM's screened stand-in single point with band energies (28 atoms, 12 k-points, bands at 2 k-points): 89 s on 16 vCPUs (AMD EPYC).", "Our DFT code, r²SCAN single point (28 atoms, 24 k-points): 13 s on 4 vCPUs (AMD EPYC).", "Our DFT code, HSE06 single point with band energies (28 atoms, 12 k-points, bands at 2 k-points): 97 s on 16 vCPUs (AMD EPYC).", "Our DFT code, r²SCAN single point with band energies (28 atoms, 72 k-points, bands at 4 k-points): 10 s on 16 vCPUs (AMD EPYC).", "Our DFT code, r²SCAN DFPT Γ-point phonons, permittivity and Born charges with their ground state (28 atoms, 24 k-points, further k-points of its own for the field's response): 45 s on 16 vCPUs (AMD EPYC).", "pydefect, finite-size charge corrections, 24 runs: 2 to 3 s each on 4 vCPUs (AMD EPYC), summing to 56 s.", "Its runs, timed or not, include those on the perfect crystal, and the semilocal search for the defect's structures."]}}